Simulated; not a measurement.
{"formula": "La6CrO12", "space_group": "R-3", "property": "electric field gradients and quadrupole couplings", "method": {"name": "r²SCAN", "program": "dft", "known_error": "In our tests on 74 crystals, 83 quadrupole couplings of various elements lay typically 10% from the measured ones, and within 25% four times in five, though small ones can be far off."}, "notes": ["The gradients are for atoms at rest. Vzz is the tensor's principal value of largest size. A coupling is the size of eQVzz/h, for the isotope's tabulated quadrupole moment Q (Stone, IAEA, INDC(NDS)-0833, 2021). A site's number counts its element's sites in the structure's order.", "The remaining notes are on the crystal's structure and ground state.", "The gap in r²SCAN is typically 20 to 30% too narrow, by our tests."], "caution": "Some of these results are doubtful; see the notes after them.", "structure": {"cell": {"a": 10.205, "c": 9.884}, "sites": [["La", "18f", 0.0509, 0.2584, 0.65], ["Cr", "3a", 0, 0, 0], ["O", "18f", 0.0393, 0.2289, 0.4057], ["O", "18f", 0.0405, 0.1695, 0.8962]], "relaxed_in": "r²SCAN", "starting_structure": "a guess, made by putting other elements into a known structure and scaling its cell"}, "values": {"sites": {"La": {"Vzz_1e21_V_per_m2": -21.0, "asymmetry": 0.53, "Vzz_axis": "towards a neighbouring O", "isotope": "139La", "quadrupole_coupling_size_MHz": 105, "highest_NQR_line_MHz": 21.8}, "Cr": {"Vzz_1e21_V_per_m2": 1.32, "asymmetry": 0.0, "isotope": "53Cr", "quadrupole_coupling_size_MHz": 4.8, "highest_NQR_line_MHz": 2.4}, "O1": {"Vzz_1e21_V_per_m2": 2.19, "asymmetry": 0.82, "isotope": "17O", "quadrupole_coupling_size_MHz": 1.35, "highest_NQR_line_MHz": 0.369}, "O2": {"Vzz_1e21_V_per_m2": 3.5, "asymmetry": 0.11, "isotope": "17O", "quadrupole_coupling_size_MHz": 2.16, "highest_NQR_line_MHz": 0.648}}}, "ground_state": {"method": "r²SCAN", "program": "dft", "energy_above_hull_meV_per_atom": 136, "magnetic_order": "none"}, "notes_on_the_results": {"notes": ["Where the asymmetry is near 1, Vzz's sign and axis say little."]}, "run_times": {"this_property": ["r²SCAN single point with electric field gradients (19 atoms, 162 k-points): 9 s on 16 vCPUs (AMD EPYC)."]}}